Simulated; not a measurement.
{"formula": "ScMg3Ag", "space_group": "Pnma", "property": "orbital make-up of the electronic states", "method": {"name": "r²SCAN, with Löwdin's projections of the states", "program": "our DFT code", "known_error": "In our tests on 61 crystals, our DFT code and VASP agreed within 0.05 eV on a centre and 1 point on a share nine times in ten, but another choice of orbitals often changes a share by 10 to 60% of itself, and typically moves a centre by 0.1 eV, or by 0.3 for an early metal's d and 0.7 for a metal's p."}, "notes": ["Our DFT code projects the states on free atoms' orbitals, made orthogonal by Löwdin's method, and our own script averages over energy, so counts and shares are approximate.", "A shell's centre is the mean energy of the middle 80% of its filled states, over all its element's atoms, and its marks are the means around their 10% and 90% points. Its count includes its share of the bonds, so a formally empty shell has one too.", "Energies are from the Fermi level, and states are counted down to −12 eV, or −17 for Sc 3d. A shell may have gaps between its marks, so its centre is a mean and needn't be a level. Weight in a distant band can pull a mark far out, and the centre too.", "Densities of states are of both spins, and are converged to about 5%, except beside narrow peaks and in dips. Those at the Fermi level are averaged over about 0.1 eV, so beside a steep edge they take in its tail.", "The d shell of Sc is wide enough to take in part of the neighbours' states, so its weight in the filled states and at the Fermi level can be too high."], "caution": "Some of these results are doubtful; see the notes after them.", "structure": {"cell": {"a": 9.689, "b": 3.303, "c": 13.363}, "sites": [["Sc", "4c", 0.1488, 0.25, 0.0286], ["Mg", "4c", 0.0903, 0.25, 0.4292], ["Mg", "4c", 0.3684, 0.25, 0.3199], ["Mg", "4c", 0.3828, 0.25, 0.7368], ["Ag", "4c", 0.1341, 0.25, 0.6372]], "relaxed_in": "r²SCAN", "starting_structure": "a calculated one from the Alexandria database"}, "values": {"filled_shells": {"Sc 3d": {"electrons_per_atom": 2.0, "centre_eV": -0.93, "lower_mark_eV": -3.1, "upper_mark_eV": -0.1}, "Ag 4d": {"electrons_per_atom": 9.9, "centre_eV": -5.26, "lower_mark_eV": -5.6, "upper_mark_eV": -4.7}}, "states_at_the_fermi_level_per_eV_per_atom": 0.61, "mean_states_per_eV_per_atom_in_ranges_from_the_fermi_level": {"−1.5 to 0 eV": 0.53, "−0.3 to 0 eV": 0.66, "0 to 0.3 eV": 0.56, "0 to 1.5 eV": 0.57}, "shares_at_the_fermi_level_percent": {"Sc 3d": 51, "Ag 4d": 1, "the rest": 48}, "states_at_the_fermi_level_per_eV_per_atom_of_its_element": {"Sc 3d": 1.55, "Ag 4d": 0.033}}, "ground_state": {"method": "r²SCAN", "program": "our DFT code", "energy_above_hull_meV_per_atom": 37, "magnetic_order": "ferromagnetic", "kind_of_order_is_decided_in_this_method": false}, "notes_on_the_results": {"notes": ["Within 1.5 eV of the Fermi level the density of states, per eV and atom and averaged over about 0.1 eV, is highest (0.75) at the upper end of that range. Within 1.5 eV of the Fermi level it is lowest (0.40) at −1.15 eV.", "The rest of the states lies in shells that aren't named, such as most elements' outer s, or in no orbital, as between the atoms. At the Fermi level it is so large that the named shells are a poor description. Most metals' empty p shells aren't projected on, so their neighbours' counts and shares take in part of that weight.", "The remaining notes are on the crystal's structure and ground state.", "The magnetic order is undecided, since the lowest states are too close to rank with confidence. DFT often gives a metal weak moments that the real one lacks, so this one's may not be real."]}, "run_times": {"this_property": ["Our DFT code, r²SCAN single point with density of states, 2 runs (20 atoms, 700-point k-mesh for the density of states, spin-polarised): 86 s (132 k-points) and 2.5 min (384 k-points) on 16 vCPUs (AMD EPYC)."]}}